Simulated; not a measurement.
{"formula": "Na4Mn3TaS8", "space_group": "R-3m", "property": "relaxed structure and formation energy", "method": {"name": "r²SCAN", "program": "dft", "known_error": "On magnetic metals in our tests, it missed measured formation enthalpies by 0.08 eV per atom and volumes by 2% on average. Its competing phases and elements may have used any of our builds. Put on one zero, their energies agreed within 0.13 meV per atom in nine of ten, but about one magnetic run in fifty ended in another state."}, "notes": ["A learned potential took the relaxation's first steps, and DFT finished it. No distortion of lower symmetry was looked for, except any that an order of spins or orbitals brings, so the crystal may be unstable against one.", "The values with spin–orbit coupling rest on a further run, with no atom moved and the spins started along c. All the others leave it out.", "The hull is built from a list of measured and predicted phases of these elements, in the same method. Most of those were relaxed by a learned potential and then loosely by DFT, which in a few left the potential's cell as it was.", "In our tests the cohesive energies of 22 transition metals missed by 0.4 eV per atom on average, and a compound carries its elements' errors in proportion.", "The states at the Fermi level are averaged over about 0.1 eV.", "A label such as Na1 counts that element's sites, in the structure's order.", "Our list of phases has no other structure of this formula, so none was compared.", "Without a U, r²SCAN can turn an insulating sulfide or selenide with moments into a metal, as r²SCAN did GaV₄S₈ in our tests, though most such metals had no gap in HSE06 either.", "r²SCAN can give a metal moments that are too large, or that the real one lacks, and can choose the wrong order."], "caution": "Some of these results are doubtful; see the notes after them.", "structure": {"cell": {"a": 7.385, "c": 19.463}, "sites": [["Na", "3a", 0, 0, 0], ["Na", "9e", 0.5, 0, 0], ["Mn", "9d", 0.5, 0, 0.5], ["Ta", "3b", 0, 0, 0.5], ["S", "6c", 0, 0, 0.2317], ["S", "18h", 0.1596, 0.8404, 0.5716]], "relaxed_in": "r²SCAN", "before_relaxation": {"source": "a calculated one from the Alexandria database", "space_group": "R-3m", "cell": {"a": 7.389, "c": 19.627}, "sites": [["Na", "3a", 0, 0, 0], ["Na", "9e", 0.5, 0, 0], ["Mn", "9d", 0.5, 0, 0.5], ["Ta", "3b", 0, 0, 0.5], ["S", "6c", 0, 0, 0.2312], ["S", "18h", 0.161, 0.839, 0.5705]]}}, "values": {"formation_energy_eV_per_atom": -1.215, "energy_above_hull_meV_per_atom": 29, "cohesive_energy_eV_per_atom": 4.06, "band_gap_eV": 0.0, "states_at_fermi_level_per_eV_per_atom": 0.33, "unenhanced_sommerfeld_coefficient_mJ_per_K2_per_mol_of_atoms": 0.78, "density_g_per_cm3": 3.76, "volume_Å3_per_atom": 19.15, "magnetic_order": "ferrimagnetic", "kind_of_order_is_decided_in_this_method": false, "net_moment_μB_per_formula_unit": 4.65, "formation_energy_with_spin_orbit_eV_per_atom": -1.214, "band_gap_with_spin_orbit_eV": 0.0, "states_at_fermi_level_with_spin_orbit_per_eV_per_atom": 0.33, "dimensions_of_bonding": 3, "is_polar": false, "nearest_neighbours_Å": {"Ta–S": 2.47, "Mn–S": 2.48, "Na–S": 2.79}, "neighbours": {"Na1": "6 S at 2.89 Å [NaS₆ octahedron, angles 83 to 97°]", "Na2": "6 S (4 at 2.79 and 2 at 2.91 Å) [NaS₆ octahedron, angles 79 to 101°]", "Mn": "6 S (2 at 2.48 and 4 at 2.59 Å) [MnS₆ octahedron, angles 84 to 96°]", "Ta": "6 S at 2.47 Å [TaS₆ octahedron]", "S1": "3 Mn at 2.48 Å and 3 Na at 2.91 Å", "S2": "1 Ta at 2.47 Å, 2 Mn at 2.59 Å and 3 Na (2 at 2.79 and 1 at 2.89 Å)"}, "shortest_distances_of_other_pairs_Å": {"Na–Na": 3.69, "Mn–Mn": 3.69, "Mn–Ta": 3.69, "Na–Mn": 3.88, "Na–Ta": 3.88}, "lowest_mixture_of_other_formulas": [{"formula": "Na3TaS4", "space_group": "Fdd2", "share_of_atoms": 0.5, "formation_energy_eV_per_atom": -1.355, "structure_is_from": "the Materials Project"}, {"formula": "MnS", "space_group": "F-43m", "share_of_atoms": 0.25, "formation_energy_eV_per_atom": -1.12, "structure_is_from": "the Materials Project"}, {"formula": "NaMnS2", "space_group": "Pmn2_1", "share_of_atoms": 0.25, "formation_energy_eV_per_atom": -1.146, "structure_is_by_analogy": true}], "energy_above_that_mixture_meV_per_atom": 29}, "notes_on_the_results": {"notes": ["Through its 6 S, Na1 shares edges with 6 Na and 6 Mn, and corners with 6 Ta. Through its 6 S, Na2 shares edges with 6 Na, 4 Mn and 2 Ta, and corners with 6 Mn. Through its 6 S, Mn shares edges with 6 Na, 4 Mn and 2 Ta, and corners with 6 Na. Through its 6 S, Ta shares edges with 6 Na and 6 Mn, and corners with 6 Na.", "The formation energy is relative to bcc Na, antiferromagnetic δ-Mn (lower in r²SCAN than its usual form), bcc Ta and orthorhombic S₈.", "The MnS in the mixture lies 45 meV per atom below its usual form, which is in space group Fm-3m (COD 9008675).", "The magnetic order is undecided, since the lowest states are too close to rank with confidence."]}, "run_times": {"relaxation_and_ground_state": ["The learned potential PET-OMat, first guess at the structure, which DFT may not use (16 atoms): 8 s on 4 vCPUs (Intel Xeon).", "r²SCAN single point, 2 runs (16 atoms, spin-polarised): 21 s (50 k-points) and 40 s (5×5×5 k-mesh, light settings) on 4 vCPUs (Intel Xeon).", "r²SCAN single point, 13 runs (spin-polarised): from 12 s (16 atoms, 128 k-points, light settings) to 1.9 min (32 atoms, 392 k-points) on 16 vCPUs (Intel Xeon), summing to 9.1 min.", "r²SCAN relaxation, 2 runs (spin-polarised): 27 s (16 atoms, 5×5×5 k-mesh, 6 steps) and 2.8 min (32 atoms, 392 k-points, 4 steps) on 16 vCPUs (Intel Xeon).", "r²SCAN single point with band energies, 3 runs (16 atoms, 784 k-points, spin-polarised): from 42 s (bands at 239 k-points) to 90 s (bands at 15 k-points) on 16 vCPUs, summing to 3.3 min.", "r²SCAN single point with density of states (16 atoms, 4×4×4 k-mesh, 8×8×8 k-mesh for the density of states, spin-polarised): 25 s on 16 vCPUs (Intel Xeon).", "r²SCAN+SOC single point with density of states (16 atoms, 4×4×4 k-mesh, 8×8×8 k-mesh for the density of states): 66 s on 16 vCPUs (Intel Xeon).", "Together these used 4.6 vCPU-hours."]}}